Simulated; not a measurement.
{"formula": "FeNi3", "space_group": "P4/mmm", "property": "electric field gradients and quadrupole couplings", "method": {"name": "r²SCAN", "program": "our DFT code", "known_error": "In our tests on 74 crystals, none a known magnet or with a U, 83 quadrupole couplings lay typically 10% from the measured ones, but small ones can be far off, and in four salts with nearly degenerate d orbitals Fe's Mössbauer splittings were mostly 1.6 to 3 times too large."}, "notes": ["The gradients are for atoms at rest. Vzz is the tensor's principal value of largest size. A coupling is the size of eQVzz/h, for the isotope's tabulated quadrupole moment Q (Stone, IAEA, INDC(NDS)-0833, 2021). A site's number counts its element's sites in the structure's order.", "The gradients are those of the magnetic state, whose order, uneven filling of the orbitals or slight distortion can give a site a gradient or an asymmetry that the structure's symmetry forbids. Where it makes a site's atoms differ, the largest is given. An NQR line leaves out the hyperfine field of that order, which would split it.", "The remaining notes are on the crystal's structure and ground state.", "r²SCAN puts the magnetic metals Cr, Fe and Co too low in energy beside many of their compounds, so one that has been made can seem unstable, most of all where that element is among its competing phases.", "r²SCAN can give a metal moments that are too large, or that the real one lacks, and can choose the wrong order."], "caution": "Some of these results are doubtful; see the notes after them.", "values": {"sites": {"Fe": {"Vzz_1e21_V_per_m2": 2.81, "asymmetry": 0.0}, "Ni1": {"Vzz_1e21_V_per_m2": -0.12, "asymmetry": 0.0, "Vzz_axis": "along c", "isotope": "61Ni", "quadrupole_coupling_size_MHz": 0.47, "highest_NQR_line_MHz": 0.235}, "Ni2": {"Vzz_1e21_V_per_m2": -0.22, "asymmetry": 0.0, "Vzz_axis": "along c", "isotope": "61Ni", "quadrupole_coupling_size_MHz": 0.873, "highest_NQR_line_MHz": 0.437}}}, "structure": {"cell": {"a": 2.48, "c": 7.052}, "sites": [["Fe", "1a", 0, 0, 0], ["Ni", "1b", 0, 0, 0.5], ["Ni", "2h", 0.5, 0.5, 0.2544]], "relaxed_in": "r²SCAN", "starting_structure": "a calculated one from the Alexandria database"}, "ground_state": {"method": "r²SCAN", "program": "our DFT code", "energy_above_hull_meV_per_atom": 86, "magnetic_order": "ferromagnetic"}, "notes_on_the_results": {"notes": ["At Ni1, a coarser mesh of k-points changes the gradient by 9%.", "By Löwdin's projections, Ni1's d orbitals hold 8.82 electrons, and dxy + dx²−y² − (dxz + dyz)/2 − dz² is −0.02, with z along the axis of Vzz; Ni2's d orbitals hold 8.81 electrons, and dxy + dx²−y² − (dxz + dyz)/2 − dz² is 0.00, with z along the axis of Vzz. These counts move charge from anions to cations, so they compare only between sites with like neighbours, and to about 0.03 electron. A positive imbalance makes Vzz more positive, but uneven p orbitals, which aren't counted, often outweigh it.", "The gradient at Ni1 and Ni2 is less sure than the known error says. In our repeats of gradients over 0.3 × 10²¹ V/m² that passed our other checks, our DFT code's and VASP's sizes differed by over a quarter at 17 of 48 sites of Ni and 12 of 44 of Ir, against 4% of all others.", "At Fe, a coarser mesh of k-points may change the gradient by up to a quarter, or by 0.04 × 10²¹ V/m² where it is small.", "The remaining notes are on the crystal's structure and ground state.", "The crystal lies 86 meV per atom above another structure of this formula, a measured one (COD 9013941) in space group Pm-3m."]}, "run_times": {"this_property": ["Our DFT code, r²SCAN single point with electric field gradients, 2 runs (4 atoms, spin-polarised): 42 s (8,464 k-points) and 96 s (22,528 k-points) on 16 vCPUs (AMD EPYC).", "Our DFT code, r²SCAN single point (4 atoms, 4,800 k-points, spin-polarised): 93 s on 4 vCPUs (AMD EPYC).", "Together these used 43 vCPU-minutes."]}}